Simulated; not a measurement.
{"formula": "Ba2BeUS5", "space_group": "Cmc2_1", "property": "band gap", "method": {"name": "HSE06, without phonons or spin–orbit coupling", "program": "dft", "known_error": "We have no test on such magnets, and in our tests on four magnetic dioxides of actinides HSE06 missed the measured gap by 0.3 eV on average."}, "notes": ["Whether the gap is direct is judged in the zone of the magnetic cell, which is twice as large as the crystal's primitive cell and folds its bands.", "Spin–orbit coupling, which is left out, splits a partly filled f shell, and may change this gap markedly.", "The remaining notes are on the crystal's structure and ground state.", "A partly filled 5f shell has several states in r²SCAN, and a calculation can end in one that is up to 0.1 eV per atom above the lowest, with another gap and another ranking of the magnetic orders.", "The ground state's moments on uranium are the spins alone, without the orbital moments that spin–orbit coupling brings. The real moments on uranium, and their order, may be quite different, or they may vanish.", "r²SCAN puts the filled 5f levels of uranium too high and the empty ones too low, so the real gap may be much wider than r²SCAN's.", "r²SCAN+rVV10 can choose the wrong magnetic order, or give one to a crystal that really has none."], "caution": "The crystal's structure or ground state is in some doubt; see the notes after the results.", "values": {"band_gap_eV": 2.19, "gap_type": "direct", "least_direct_gap_eV": 2.19, "band_gap_with_spin_orbit_eV": null}, "structure": {"cell": {"a": 4.083, "b": 17.353, "c": 12.922}, "sites": [["Ba", "4a", 0, 0.1158, 0], ["Ba", "4a", 0, 0.1234, 0.3534], ["Be", "4a", 0, 0.4412, 0.2778], ["U", "4a", 0, 0.1896, 0.6649], ["S", "4a", 0, 0.0377, 0.6917], ["S", "4a", 0, 0.3035, 0.0253], ["S", "4a", 0, 0.3182, 0.31], ["S", "4a", 0, 0.3402, 0.6752], ["S", "4a", 0, 0.5, 0.4125]], "relaxed_in": "r²SCAN+rVV10", "starting_structure": "a calculated one from the Alexandria database"}, "ground_state": {"method": "r²SCAN+rVV10", "program": "dft", "energy_above_hull_meV_per_atom": 40, "band_gap_eV": 0.54, "band_gap_with_spin_orbit_eV": 0.4, "magnetic_order": "antiferromagnetic", "kind_of_order_is_decided_in_this_method": false}, "notes_on_the_results": {"notes": ["HSE06 was started in more than one way, since it can stay in whichever state of an open shell it begins with.", "The run that is given began from a filling of the orbitals that a search in PBEsol+U had found, with a U on the d or f orbitals in its semilocal first stage alone.", "It ends 0.5 meV per atom below the state that HSE06 reaches from r²SCAN+rVV10's moments alone, on the same structure.", "Its run allowed the orbitals less symmetry than the structure, which wasn't relaxed in that state.", "If they have broken that symmetry, a distortion would probably widen the gap, and an edge may lie at only some of the k-points that the structure makes equivalent.", "Another state of the electrons lies only 0.5 meV per atom above this one in HSE06, and has a gap of about 2.0 eV, so the result hangs on a very small difference in energy.", "HSE06 with spin–orbit coupling isn't set up here for magnets. The change that the coupling makes in r²SCAN+rVV10 would leave a gap of 2.05 eV, but what it does to this partly filled shell there needn't hold in HSE06.", "The remaining notes are on the crystal's structure and ground state.", "The magnetic order is undecided, since the lowest states are too close to rank with confidence.", "The ground state's band edges weren't searched for again with spin–orbit coupling, so its gap with that may be too wide."]}, "run_times": {"this_property": ["HSE06 single point with band energies, 2 runs (36 atoms, 6 k-points, bands at 6 k-points, spin-polarised): 17 to 44 min each on 32 vCPUs (Intel Xeon).", "PBEsol+U single point, 2 runs (36 atoms, 4 k-points, spin-polarised): 49 s to 5.9 min each on 4 vCPUs (Intel Xeon).", "PBEsol+U search for the lowest filling of the orbitals (36 atoms, 4 k-points, spin-polarised, light settings): 18 min on 4 vCPUs (Intel Xeon).", "Together these used 34 vCPU-hours."]}}